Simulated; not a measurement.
{"formula": "Sc8AuGa2", "space_group": "C2/m", "property": "vacancy", "of": {"defect": "Ga vacancy", "charge": 0}, "method": {"name": "r²SCAN supercell, relaxed in a fixed cell", "program": "dft", "known_error": "In 25 pure metals the vacancy's energy was 0.3 eV from the measured one on average and up to 1.1 eV off; no alloy or metallic compound was checked, and of magnetic compounds only two oxides, whose O vacancies were 0.3 and 0.9 eV too high."}, "notes": ["The values leave out spin–orbit coupling."], "caution": "The crystal's structure or ground state is in some doubt; see the notes after the results.", "values": {"formation_energy_with_its_atom_put_in_its_element_eV": null, "element_as": null, "change_of_net_moment_muB": null}, "structure": {"cell": {"a": 17.231, "b": 4.607, "c": 6.292, "beta": 104.27}, "sites": [["Sc", "4i", 0.0933, 0, 0.4681], ["Sc", "4i", 0.16, 0, 0.9784], ["Sc", "4i", 0.2893, 0, 0.6822], ["Sc", "4i", 0.4762, 0, 0.2305], ["Au", "2a", 0, 0, 0], ["Ga", "4i", 0.3161, 0, 0.2613]], "relaxed_in": "r²SCAN", "starting_structure": "a calculated one from the Alexandria database"}, "ground_state": {"method": "r²SCAN", "program": "dft", "energy_above_hull_meV_per_atom": 96, "magnetic_order": "antiferromagnetic"}, "notes_on_the_results": {"notes": ["Its energy isn't settled. Of the 67 atoms over 5.2 Å away, it moves 3 by more than the 0.5 Å that is allowed. The largest such move is Au's 0.78 Å, so the supercell may be too small for it, or the crystal unstable. The crystal itself has a lower form, into which the defect lets it relax. With the atom put back, the supercell of 88 atoms relaxes to 3 meV per atom under the crystal, or 0.28 eV in all. There Au has moved furthest, by 0.61 Å, and to within 0.1 Å the space group is Cm. In a metal, so small a gain may come from the sampling of k-points. It changes the moments of atoms over 5.2 Å away by up to 0.5 μB, so the supercell has left the crystal's magnetic state. In a supercell of 88 atoms that repeats every 11.2 Å, the calculation gave 1.92 eV for the vacancy, against α-Ga (space group Cmce). The vacancy is set against the supercell relaxed without it, which lies 0.28 eV under the undistorted crystal. The cell's net moment changed by 8.06 μB. A lone vacancy's energy in this crystal may be very different, so nothing here counts as a value. A learned potential (PET-OMat) gave DFT its first guess.", "The remaining notes are on the crystal's structure and ground state.", "DFT often gives a metal weak moments that the real one lacks, so this one's may not be real."]}, "run_times": {"this_property": ["The learned potential PET-OMat, relaxations of a supercell with a vacancy (87 atoms, 1 defect position): 61 s on 16 vCPUs (Intel Xeon).", "r²SCAN relaxation in a fixed cell, 3 runs (12 k-points, spin-polarised): from 11 min (88 atoms, 8 steps) to 32 min (87 atoms, 13 steps) on 16 vCPUs, summing to 59 min.", "r²SCAN single point, 5 runs (spin-polarised): from 32 s (22 atoms, 48 k-points) to 37 min (88 atoms, 96 k-points) on 16 vCPUs, summing to 81 min.", "Together these used 37 vCPU-hours.", "Its runs, timed or not, include those on the perfect crystal, but not any shared ones behind its element's energy."]}}